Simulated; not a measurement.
{"formula": "TbPt2Si2", "space_group": "I4/mmm", "property": "optical response and colour of a metal", "method": {"name": "r²SCAN", "program": "our DFT code", "known_error": "In our tests on 21 metals, its reflectance near 633 nm missed the measured one by 4 percentage points in the median, but by 19 to 28 in copper, TiN and AuAl₂, and in an earlier test by 38 in VN."}, "notes": ["The spectrum is that of independent particles, without local fields or spin–orbit coupling. The free electrons' damping isn't calculated, but taken as 0.1 eV. The transitions between bands are smeared by 0.1 eV, and their lifetimes, which would smooth peaks and dips, are left out.", "A reflectance is a flat surface's at normal incidence, and the colour is that of its mirror reflection in daylight. They and ε are means over polarisations. The film is free-standing and has that mean ε, and the sunlight is AM1.5G. The sphere is far smaller than the wavelength, and a value for a range is a mean over photon energy.", "The lowest plasmon is taken as the first energy at which ε₁ rises through zero with an ε₂ under 2, or under 5 if that zero is sharp. The strongest peak of energy loss can lie far higher. Over 8 eV ε₁ often grazes zero, so the plasmon can be many eV wide, and another zero could have counted. Its energy hasn't been tested against measurement.", "The remaining notes are on the crystal's structure and ground state.", "A real form can lie above another if it is made at high pressure or temperature. DFT can also misrank two forms, as r²SCAN puts rutile above anatase, and hcp Co above bcc.", "The ground state's values with spin–orbit coupling are our DFT code's without it, plus the changes that VASP finds in r²SCAN, since our DFT code can't add it with our PAW files that hold 4f electrons in the core."], "caution": "The crystal's structure or ground state is in some doubt; see the notes after the results.", "values": {"unscreened_plasma_energy_of_free_electrons_eV": 5.27, "least_unscreened_plasma_energy_over_polarisations_eV": 4.83, "polarisation_of_plasmon_and_onset": "along c", "lowest_plasmon_eV": 15.34, "interband_onset_eV": null, "reflectance_percent": {"450 nm": 42, "550 nm": 50, "633 nm": 52, "650 nm": 54}, "permittivity_at_633_nm": {"ε1": -2.9, "ε2": 12}, "interband_ε2": {"0.5 eV": 44, "0.75 eV": 41, "1 eV": 30, "1.25 eV": 22, "1.5 eV": 19, "2 eV": 11, "3 eV": 10, "5 eV": 8.1}, "plasmonic_quality_−ε1/ε2_at_633_nm": 0.25, "colour_CIELAB": {"L*": 76, "a*": -3, "b*": 7, "C*": 8}, "sunlight_absorbed_by_an_opaque_piece_percent": 40, "daylight_through_a_10_nm_film_percent": 35, "width_of_hyperbolic_range_eV": 0.0, "absorption_of_a_small_sphere_in_water_um2_per_um3": {"400 to 700 nm": 23, "700 to 1350 nm": 5.8}, "mean_interband_ε2_from_800_to_2500_nm": 30}, "structure": {"cell": {"a": 4.171, "c": 9.834}, "sites": [["Tb", "2a", 0, 0, 0], ["Pt", "4d", 0, 0.5, 0.25], ["Si", "4e", 0, 0, 0.3815]], "relaxed_in": "r²SCAN", "starting_structure": "a calculated one from the Materials Project"}, "ground_state": {"method": "r²SCAN", "program": "our DFT code", "energy_above_hull_meV_per_atom": 74, "magnetic_order_without_4f_moments": "none"}, "notes_on_the_results": {"notes": ["Our DFT code found the electrons' ground state again for the spectrum, with its own PAW datasets, at the structure that an earlier build had relaxed. The spectrum's ε₁ includes, at each photon energy, the part from the empty bands above those that are summed, and from the atoms' cores where their datasets allow that.", "The free electrons' plasma energy is 5.27 eV (4.8 across c and 6.1 along c). The plasmon is given for light polarised along c, where the crystal conducts best. That polarisation's ε₁ first rises through zero at 2.83 eV, but with an ε₂ of 5.1 that is too damped to count as a plasmon. The lowest zero that is sharp, or has little loss, is the plasmon at 15.34 eV.", "For light polarised along c, the ε₂ of the transitions between bands is already over 1 at 0.3 eV, the lowest energy that is looked at, so no onset is given. A clear window, in which it stays under 1 just above the plasmon, is looked for only where the plasmon lies under 5 eV.", "At 633 nm, by axis, ε is −0.55 + 12i across c and −7.6 + 11i along c. Depending on the polarisation, it reflects 46% across c and 62% along c, a contrast of 15 points by the unrounded values.", "The absorption of a small sphere of it in water has no strong, clear peak between 0.5 and 5 eV, but rises to 45 μm² per μm³ by 5 eV. The sphere's plasmon needs ε₁ near −3.5 and a small ε₂.", "From 1.99 eV to 2.83 eV, ε₁ is negative for one polarisation and positive for another, and that is the widest of several such stretches. But to count as hyperbolic it has to be larger in size than ε₂ in both, and no such range is 0.05 eV wide. Within that stretch it comes nearest at 2.24 eV, where ε is 3.1 + 14i across c and −6.4 + 8.6i along c.", "The 4f electrons of Tb are held in the core, so their absorption is missing.", "ε₁ only grazes zero at the plasmon of 15.34 eV, so a small change in ε₁ would remove that crossing. At energies just above the plasmon it stays under 0.02, and it turns negative again at 15.46 eV. Its widest positive stretch after that is from 16.75 eV to the spectrum's end, at 24.00 eV.", "The remaining notes are on the crystal's structure and ground state.", "The crystal lies 74 meV per atom above another structure of this formula, one built by analogy with a form of YPt₂Si₂, in space group P4/nmm.", "Tb is calculated as trivalent, with its 4f electrons held in the core, so their moment and levels are left out. For the structure and ground state, its PAW file is pslibrary's, regenerated with an added f projector that was set by agreement with VASP."]}, "run_times": {"this_property": ["Our DFT code, r²SCAN single point with independent-particle optics (5 atoms, 864 k-points, 42 empty bands, k·p interpolation between the k-points): 31 s on 16 vCPUs (Intel Xeon)."]}}